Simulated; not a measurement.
{"subject": "a clean grain boundary", "material": "Al (fcc)", "boundary": "Σ9 (11 11 -1)/(-1-11)[1-10] asymmetric tilt boundary", "method": "Plane-wave PAW DFT in our DFT code, at 0 K, without vibrations or spin–orbit coupling. The cell is a periodic bicrystal of 145 atoms, with two equivalent boundaries about 19 Å apart. r²SCAN relaxed its atoms (to 0.01 eV/Å, from a shaken start in place of the program's test for saddles) and its third vector, with the other two held at r²SCAN's bulk lattice. The boundary's energy is the bicrystal's excess over the perfect crystal, on the same k-points in the plane. The work of separation is the energy to part one boundary into two faces in the same repeat, so it has no plastic work and no larger reconstruction. The faces are as the cut leaves them, and may keep part of the boundary. r²SCAN relaxed the faces on a coarser mesh, and their energy is on the bicrystal's. The values in PBEsol and RPBE are single points on r²SCAN's structures, scaled evenly to each method's own bulk volume. The bicrystal's mesh has 96 k-points, a Gaussian smearing of 0.15 eV is extrapolated to none, and the smooth cutoff's middle is 450 eV in r²SCAN, 450 eV in PBEsol and 450 eV in RPBE. The search for lower electronic states was on for these energies.", "search": "Potentials only proposed the structures. 2,920 trials, many with annealing, varied the grains' slide and the boundary's number of atoms, in one coincidence cell alone. Most ran on the learned potential NEP89, and the learned potential PET-MAD ranked the best. The first two searches, which were independent, ended on the same energy. r²SCAN relaxed 4 candidates, and this is the lowest that ended soundly, or the simplest within 0.003 J/m² plus 0.7% of it. The cut is the weakest that the potential found among 81 flat and wavy ones, with the two weakest compared in r²SCAN.", "lab_check": "This sort missed its lab check, of clean boundaries in metals. The median of three of our higher-energy boundaries stood for a polycrystal. The energies were measured hot, and ours are at 0 K. Works of separation are unchecked.", "our_tests": "These are of samples from all our crystals. Of 62 boundaries searched again, about three times as long and from other seeds, 4 fell by 3 to 5% in energy and no other by over 1%. In 30, grains 1.7 times as thick changed the energy by 1.3% on average (at most 6.5%), and the excess volume by 0.03 Å (10% of its mean). Relaxing 13 again, with no symmetry and the program's own tolerances and test for saddles, left 12 within 0.5%, while one grain of the other transformed. On six, VASP's r²SCAN was within 3% of our DFT code's in the work of separation, and in the energy within 4%, or 0.003 J/m² for a twin of 0.02.", "geometry": {"disorientation_deg": 38.9, "lower_grain's_directions": {"x": "[1-10]", "y": "[-1 -1 -22]"}, "r²SCAN_lattice_constants_A": [3.995, 3.995, 3.995], "in_series": ["the misorientation of the (114) twin, on other planes through [1-10], at 74.2° (the plane's inclination to (114))"]}, "boundary_energy_J_m2": {"r²SCAN": 0.612, "PBEsol": 0.536, "RPBE": 0.468}, "work_of_separation_J_m2": {"r²SCAN": 1.44, "PBEsol": 1.59, "RPBE": 1.19}, "agreement": "The methods agree on the sign of the boundary's energy, and span 24% of r²SCAN's value. The methods agree on the sign of the work of separation, and span 28% of r²SCAN's value.", "r²SCAN_plain_faces": {"about": "r²SCAN relaxed the perfect crystal's slab, 14 Å thick or more and in its smallest repeat, at the flat cut on this plane that the potential found weakest. Where the grains' planes differ, it's the mean of their two slabs. The work to those faces is the work of that cleaving less the boundary's energy.", "work_of_cleaving_the_perfect_crystal_J_m2": 2.05, "work_of_separation_to_those_faces_J_m2": 1.43}, "r²SCAN_form": {"about": "A bond joins atoms within 3.41 Å. An atom is disturbed if its nearest shells, of twelve or more atoms, lie, as a root mean square, over a tenth of the shortest bond from their places in either grain. A hole's radius is the distance from its middle to the nearest nucleus. Counts are for one boundary.", "excess_volume_A3_per_A2": 0.43, "repeat_in_coincidence_cells": 1, "repeat's_area_A2": 62.2, "the_boundary's_plane_is": "no mirror or glide plane", "disturbed_atoms_per_nm2": 32.2, "net_bonds_missing_per_nm2": 22.5, "bonds_cut_in_separation_per_nm2": 40.2, "shortest_distances_A": {"bicrystal": {"Al–Al": 2.56}, "bulk": {"Al–Al": 2.82}}, "roomiest_hole's_radius_A": {"bicrystal": 2.22, "bulk": 2.0}}, "r²SCAN_sites": {"about": "The 12 most disturbed of the boundary's unlike sites, and then the bulk's.", "columns": ["element", "height_over_the_boundary_A", "in_each_repeat", "bonds", "shortest_bond_A", "mean_bond_A", "voronoi_volume_A3"], "rows": [["Al", 0.11, 1, 10, 2.76, 2.84, 18.0], ["Al", -2.04, 1, 10, 2.74, 2.8, 17.2], ["Al", -0.02, 1, 12, 2.82, 2.91, 17.6], ["Al", 0.25, 1, 10, 2.7, 2.79, 16.9], ["Al", 0.29, 1, 10, 2.67, 2.78, 16.8], ["Al", 0.47, 1, 10, 2.56, 2.76, 16.4], ["Al", 0.21, 1, 11, 2.77, 2.83, 17.1], ["Al", -2.16, 1, 11, 2.81, 2.85, 17.3], ["Al", 2.44, 1, 11, 2.8, 2.84, 17.2], ["Al", -1.0, 1, 10, 2.67, 2.8, 17.4], ["Al", 2.53, 1, 10, 2.7, 2.81, 17.6], ["Al", 0.23, 1, 10, 2.74, 2.81, 17.6], ["Al", "bulk", null, 12, 2.82, 2.82, 15.9]]}, "r²SCAN_other_forms": [{"repeat_in_coincidence_cells": 1, "boundary_energy_J_m2": 0.634, "excess_volume_A3_per_A2": 0.44}], "r²SCAN_structure": {"about": "The relaxed bicrystal, in Cartesian Å. One boundary lies at z = 19.01, and the other at about 0.", "cell": [[2.825, 0.0, 0.0], [1.412, 22.016, 0.0], [-1.412, -1.699, 38.024]], "atoms": ["Al 0.71 9.68 0.86", "Al 3.53 13.63 1.04", "Al 3.53 17.64 1.22", "Al 3.53 21.42 1.85", "Al 2.12 3.45 1.91", "Al 2.12 7.45 2.02", "Al 2.12 11.54 2.41", "Al 2.12 15.52 2.59", "Al 2.12 19.37 2.93", "Al 0.71 1.39 3.17", "Al 0.71 5.40 3.32", "Al 0.71 9.38 3.63", "Al 3.53 13.43 3.90", "Al 3.53 17.33 4.18", "Al 3.53 21.31 4.55", "Al 2.12 3.32 4.70", "Al 2.12 7.30 4.90", "Al 2.12 11.29 5.19", "Al 2.12 15.27 5.47", "Al 2.12 19.22 5.75", "Al 0.71 1.23 5.99", "Al 0.71 5.23 6.19", "Al 0.71 9.21 6.47", "Al 0.71 13.18 6.74", "Al 3.53 17.14 7.02", "Al 3.53 21.14 7.31", "Al 2.12 3.15 7.51", "Al 2.12 7.12 7.74", "Al 2.12 11.10 8.03", "Al 2.12 15.07 8.30", "Al 2.12 19.05 8.56", "Al 0.71 1.05 8.79", "Al 0.71 5.05 9.03", "Al 0.71 9.02 9.30", "Al 0.71 13.00 9.58", "Al 3.53 16.96 9.85", "Al 3.53 20.96 10.09", "Al 2.12 2.97 10.32", "Al 2.12 6.95 10.58", "Al 2.12 10.91 10.85", "Al 2.12 14.89 11.14", "Al 2.12 18.87 11.37", "Al 0.71 0.87 11.57", "Al 0.71 4.87 11.86", "Al 0.71 8.83 12.14", "Al 0.71 12.81 12.41", "Al 0.71 16.79 12.69", "Al 3.53 20.79 12.89", "Al 2.12 2.80 13.12", "Al 2.12 6.75 13.41", "Al 2.12 10.72 13.69", "Al 2.12 14.71 13.98", "Al 2.12 18.70 14.18", "Al 0.71 0.71 14.33", "Al 0.71 4.68 14.70", "Al 0.71 8.59 14.98", "Al 0.71 12.64 15.25", "Al 0.71 16.61 15.56", "Al 3.53 20.63 15.71", "Al 2.12 2.65 15.95", "Al 2.12 6.50 16.29", "Al 2.12 10.48 16.46", "Al 2.12 14.57 16.86", "Al 2.12 18.57 16.97", "Al 0.71 0.59 17.03", "Al 0.71 4.38 17.66", "Al 0.71 8.39 17.84", "Al 0.71 12.34 18.02", "Al 2.12 2.31 19.00", "Al 2.12 6.30 19.13", "Al 0.71 19.49 19.22", "Al 2.12 17.03 19.24", "Al 2.12 10.32 19.26", "Al 0.71 14.68 19.30", "Al 0.71 -0.17 19.48", "Al 2.12 4.08 21.31", "Al 0.71 11.37 21.45", "Al 0.71 1.65 21.49", "Al 0.71 6.48 21.49", "Al 2.12 13.79 21.53", "Al 2.12 8.88 21.54", "Al 2.12 18.70 21.56", "Al 0.71 16.27 21.59", "Al -0.71 -0.88 21.68", "Al 0.71 3.26 23.75", "Al 2.12 5.67 23.79", "Al 2.12 10.56 23.80", "Al -0.71 0.81 23.83", "Al 0.71 8.11 23.84", "Al 0.71 12.99 23.84", "Al 2.12 15.43 23.86", "Al 0.71 17.89 23.87", "Al 2.12 20.33 23.91", "Al -0.71 2.43 26.10", "Al 0.71 4.86 26.10", "Al 0.71 9.75 26.12", "Al 2.12 7.30 26.13", "Al 0.71 -0.02 26.15", "Al 2.12 12.19 26.15", "Al 0.71 14.63 26.16", "Al 2.12 17.07 26.17", "Al 0.71 19.52 26.19", "Al 0.71 1.61 28.42", "Al -0.71 4.05 28.42", "Al 0.71 6.49 28.43", "Al 2.12 8.94 28.44", "Al -0.71 -0.85 28.45", "Al 0.71 11.38 28.46", "Al 2.12 13.82 28.47", "Al 2.12 18.71 28.49", "Al 0.71 16.26 28.48", "Al -0.71 0.80 30.71", "Al 0.71 3.25 30.73", "Al 2.12 5.69 30.74", "Al 0.71 8.13 30.75", "Al 2.12 20.34 30.76", "Al 0.71 13.01 30.77", "Al 2.12 10.56 30.78", "Al 2.12 15.45 30.80", "Al 0.71 17.88 30.80", "Al 0.71 -0.01 32.99", "Al -0.71 2.43 33.03", "Al 0.71 4.89 33.04", "Al 2.12 7.33 33.06", "Al 2.12 12.21 33.06", "Al 0.71 19.50 33.07", "Al 0.71 9.76 33.10", "Al 0.71 14.64 33.12", "Al 2.12 17.05 33.15", "Al -0.71 -0.82 35.23", "Al -0.71 4.05 35.31", "Al 0.71 1.61 35.34", "Al 0.71 11.44 35.36", "Al 0.71 6.53 35.37", "Al 2.12 13.84 35.41", "Al 2.12 18.67 35.41", "Al 2.12 8.94 35.45", "Al 0.71 16.24 35.59", "Al 0.71 -1.53 37.42", "Al -0.71 5.64 37.60", "Al 0.71 10.00 37.64", "Al 0.71 3.28 37.66", "Al -0.71 0.83 37.68", "Al 0.71 14.02 37.78", "Al 0.71 18.01 37.91"]}, "run_times": ["search for the boundary's low forms, on the learned potential NEP89 (in LAMMPS) and the learned potential PET-MAD, 2 runs: 1,135 to 1,459 s each on 16 vCPUs (AMD EPYC).", "r²SCAN relaxation of the bulk, in our DFT code (1 atoms): 8 s on 16 vCPUs (AMD EPYC).", "r²SCAN relaxation of one form of the boundary, with single points of it and of the perfect crystal, in our DFT code, 4 runs (137 to 150 atoms): 334 to 814 s each on 32 vCPUs (AMD EPYC 9755, Intel Xeon).", "r²SCAN single points of the bicrystal and the perfect crystal, in our DFT code, 2 runs (139 to 145 atoms): 1,166 to 3,659 s each on 32 vCPUs (Intel Xeon).", "search for the weakest cut, on the learned potential PET-MAD (145 atoms): 251 s on 16 vCPUs (AMD EPYC).", "r²SCAN relaxation and single point of the cleaved cell, in our DFT code, 2 runs (145 atoms): 1,037 to 1,162 s each on 32 vCPUs (AMD EPYC 9755).", "PBEsol relaxation of the bulk, in our DFT code (1 atoms): 8 s on 16 vCPUs (AMD EPYC).", "PBEsol single points of the bicrystal and the perfect crystal, in our DFT code (145 atoms): 876 s on 32 vCPUs (AMD EPYC).", "PBEsol single point of the cleaved cell, in our DFT code (145 atoms): 387 s on 32 vCPUs (Intel Xeon).", "RPBE relaxation of the bulk, in our DFT code (1 atoms): 9 s on 16 vCPUs (AMD EPYC).", "RPBE single points of the bicrystal and the perfect crystal, in our DFT code (145 atoms): 1,660 s on 32 vCPUs (Intel Xeon).", "RPBE single point of the cleaved cell, in our DFT code (145 atoms): 685 s on 32 vCPUs (Intel Xeon).", "search for the perfect crystal's weakest flat cut, on the learned potential PET-MAD (55 atoms): 20 s on 8 vCPUs (AMD EPYC).", "r²SCAN relaxation and single point of the cleaved cell, in our DFT code (55 atoms): 139 s on 16 vCPUs (AMD EPYC).", "r²SCAN relaxation and single point of the cleaved cell, in our DFT code (7 atoms): 34 s on 8 vCPUs (Intel Xeon)."]}